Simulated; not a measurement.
{"title": "Si₂H₆(g) → Si₂H₅* + H*, at the two atoms of one dimer (bare Si and bare Si) on Si(001)-2×1", "sort": "dissociative adsorption", "process": "epitaxy on Si from the vapour, or its doping, pretreatment or contamination", "equation": "Si₂H₆(g) → Si₂H₅* + H*", "surface": "Si(001)-2×1: rows of dimers, eight to a cell. It is clean. The site is the two atoms of one dimer (Si and Si), which are bare. In the equation, * marks a group on the surface.", "molecules": ["disilane"], "series": [{"series": "dissociative adsorption, as the reaction changes (crystal: Si; face: (001)-2×1; cover of the other sites: none; at the two atoms of one dimer (bare Si and bare Si))", "what_changes": "the reaction", "here": "Si₂H₆(g) → Si₂H₅* + H*"}, {"series": "dissociative adsorption, as the crystal changes (reaction: Si₂H₆(g) → Si₂H₅* + H*; face: (001)-2×1; cover of the other sites: none; site: the two atoms of one dimer)", "what_changes": "the crystal", "here": "Si, at the two atoms of one dimer (bare Si and bare Si)"}, {"series": "dissociative adsorption, as the crystal changes (reaction: Si₂H₆(g) → Si₂H₅* + H*; face: (001)-2×1; cover of the other sites: none; strain: that of growth on Si; at the two atoms of one dimer (bare Si and bare Si))", "what_changes": "the crystal", "here": "Si"}, {"series": "dissociative adsorption, as the face changes (reaction: Si₂H₆(g) → Si₂H₅* + H*; crystal: Si; cover of the other sites: none)", "what_changes": "the face", "here": "(001)-2×1, at the two atoms of one dimer (bare Si and bare Si)"}, {"series": "dissociative adsorption, as the cover of the other sites changes (reaction: Si₂H₆(g) → Si₂H₅* + H*; crystal: Si; face: (001)-2×1; at the two atoms of one dimer (bare Si and bare Si))", "what_changes": "the cover of the other sites", "here": "none"}, {"series": "dissociative adsorption, as the site changes (reaction: Si₂H₆(g) → Si₂H₅* + H*; crystal: Si; face: (001)-2×1; cover of the other sites: none)", "what_changes": "the site", "here": "at the two atoms of one dimer (bare Si and bare Si)"}, {"series": "dissociative adsorption, as the site's atoms change (reaction: Si₂H₆(g) → Si₂H₅* + H*; crystal: Si; face: (001)-2×1; cover of the other sites: none; site: the two atoms of one dimer)", "what_changes": "the site's atoms", "here": "at the two atoms of one dimer (bare Si and bare Si)"}, {"series": "dissociative adsorption, as the strain changes (reaction: Si₂H₆(g) → Si₂H₅* + H*; crystal: Si; face: (001)-2×1; cover of the other sites: none; at the two atoms of one dimer (bare Si and bare Si))", "what_changes": "the strain", "here": "none"}, {"series": "dissociative adsorption, as the top layers change (reaction: Si₂H₆(g) → Si₂H₅* + H*; crystal: Si; face: (001)-2×1; cover of the other sites: none; site: the two atoms of one dimer)", "what_changes": "the top layers", "here": "the crystal's own, at the two atoms of one dimer (bare Si and bare Si)"}, {"series": "dissociative adsorption, as a guest atom changes (reaction: Si₂H₆(g) → Si₂H₅* + H*; crystal: Si; face: (001)-2×1; cover of the other sites: none; at the two atoms of one dimer (bare Si and bare Si))", "what_changes": "a guest atom", "here": "none"}], "method": {"slab": "The slab has 7 atomic layers, and was built at the bulk's r²SCAN+rVV10 lattice constants. Its lowest two layers are held, as is the underside's ending of H. The top's reconstruction and cover were chosen, and weren't tested against others. For this record DFT relaxed all but the 64 held atoms of the slab's 144 (Si₁₁₂H₃₂), in a periodic cell of 15.37 by 15.37 Å at 90° (2.36 nm²) that is 27.5 Å high.", "dft": "Plane-wave PAW DFT in our DFT code, with a cutoff of 510 eV (around which the plane waves fade out), the single k-point (0.25, 0.25), Gaussian smearing of 0.02 eV and a dipole correction. Each gas is one molecule in a box, at the same cutoff. Structures were converged on r²SCAN+rVV10's own forces, to 0.03 eV/Å unless a doubt says otherwise, by our optimiser, in which a learned potential only chooses the next point. Each energy is then a single point with a search for lower electronic states, magnetic ones included. The values in HSE06-D3(BJ), rev-vdW-DF2 and RPBE are such single points on r²SCAN+rVV10's structures, and not those methods' own minima or saddles. RPBE has no dispersion term, so can put a state that dispersion binds, as it does a large adsorbed molecule, far too high.", "search": "Paths were searched with the potential PET-MAD (PET-MAD-S 1.6, learned from r²SCAN without spin), with D3(BJ) added. From 2 choices of reacting atoms it relaxed 218 poses with the bonds half made, tried to climb from 31 of them to saddles, and drove the bonds from 20 other starts, and found 15 paths, repeats included. Some of those tries were on this slab with its other bare atoms of group IV capped by H, since the potential can let them catch the fragments. A saddle from there was only a first guess on the bare slab. 3 of the lowest paths were then tried in DFT. The record gives one that runs downhill from the gas if there is one, and otherwise the lowest, preferring those without side reactions. Each saddle has a negative curvature in DFT, and was followed down on both sides. A lower path, or another reaction altogether, may exist. Any barrier between the gas and the path's start wasn't searched for in DFT.", "zero_point_terms": "They are harmonic, from the vibrations of 14 atoms at and around the reacting bonds, with all the others held. Each is for r²SCAN+rVV10's own states, and needn't suit a method whose value is between others.", "warnings": "The optimiser's points go through the program's interface for dynamics, which can warn of a trajectory's energy whenever the search jumps to an unrelated structure. A real change of electronic state at a given structure shows against its single point, and is then listed as a doubt."}, "known_errors": ["This sort of step missed our check against measurements. Against 3 measured activation energies of hydrides' and HCl's sticking on Si(001) and Ge(001), with zero-point terms added and the lowest of our mechanisms for each, r²SCAN+rVV10 was off by 0.33 eV on average (98% of their mean size), and too low in each. On the same structures the error was 0.26 eV (77%) in HSE06-D3(BJ), 0.21 eV (62%) in rev-vdW-DF2, 0.19 eV (57%) in RPBE. An apparent activation energy of sticking is only a rough measure of the saddle's energy from the gas.", "In 94 random steps of this kind, a second search with two to four times the tries found a path more than 0.1 eV lower, or one with no barrier, in 6, where barriers averaged 1.0 eV. Six slower ones hadn't ended, and neither search can find a mechanism that wasn't among its routes.", "On our structures, mostly of non-metals, VASP's single points repeated 133 of r²SCAN+rVV10's barriers to 0.008 eV on average (1% of their mean size), and 159 reaction energies to 0.012 eV (1%). A finer k-mesh moved such values by under 0.01 eV on average (under 1%), and by 0.17 eV at most.", "Energies are electronic ones, extrapolated to no smearing, with no zero-point, thermal or entropy terms and no spin–orbit coupling. They hold for this slab and coverage, and the slab's size wasn't varied for this case."], "reacting_bonds": {"site_and_mechanism": "Si₂H₅ goes to a surface Si atom and H to the other", "bonds_to_form": ["Si146–Si11", "H147–Si12"], "bonds_to_break": ["Si146–H147"]}, "outcome": "One saddle was found on the path.", "values": [{"quantity": "barrier", "definition": "The energy of the saddle less that of the adsorbed complex. The path itself starts 0.06 eV above the latter, and no barrier between those two was calculated.", "eV": {"r²SCAN+rVV10": 0.17, "HSE06-D3(BJ)": 0.23, "rev-vdW-DF2": 0.26, "RPBE": 0.18}, "agreement": "The slab's 3 methods with dispersion span 0.09 eV, or 53% of r²SCAN+rVV10's value.", "zero_point_term_to_add_eV": {"r²SCAN+rVV10": -0.02}}, {"quantity": "saddle's energy from the gas", "definition": "The energy of the saddle less that of the reactants apart. It's negative where the saddle lies below the gas's level.", "eV": {"r²SCAN+rVV10": -0.46, "HSE06-D3(BJ)": -0.6, "rev-vdW-DF2": -0.35, "RPBE": 0.31}, "agreement": "The slab's 3 methods with dispersion agree on the sign, and span 0.25 eV, or 54% of r²SCAN+rVV10's value. RPBE, without dispersion, has the opposite sign to r²SCAN+rVV10.", "zero_point_term_to_add_eV": {"r²SCAN+rVV10": 0.0}}, {"quantity": "reverse barrier", "definition": "The energy of the saddle less that of the path's end.", "eV": {"r²SCAN+rVV10": 2.08, "HSE06-D3(BJ)": 2.09, "rev-vdW-DF2": 1.96, "RPBE": 1.9}, "agreement": "The slab's 3 methods with dispersion span 0.13 eV, or 6% of r²SCAN+rVV10's value.", "zero_point_term_to_add_eV": {"r²SCAN+rVV10": -0.04}}, {"quantity": "largest rise", "definition": "Each method's own largest rise from one state to a later one, between the reactants and the products, among the states that it calculated. In r²SCAN+rVV10 it's from the adsorbed complex to the saddle.", "eV": {"r²SCAN+rVV10": 0.17, "HSE06-D3(BJ)": 0.23, "rev-vdW-DF2": 0.26, "RPBE": 0.31}, "agreement": "The slab's 3 methods with dispersion span 0.09 eV, or 53% of r²SCAN+rVV10's value.", "zero_point_term_to_add_eV": {"r²SCAN+rVV10": -0.02}}, {"quantity": "adsorption energy", "definition": "The energy of the adsorbed complex less that of the reactants apart. It's negative where the gas binds, before it reacts. Only places near the reacting sites were searched.", "eV": {"r²SCAN+rVV10": -0.63, "HSE06-D3(BJ)": -0.83, "rev-vdW-DF2": -0.61, "RPBE": 0.14}, "agreement": "The slab's 3 methods with dispersion agree on the sign, and span 0.22 eV, or 35% of r²SCAN+rVV10's value. RPBE, without dispersion, has the opposite sign to r²SCAN+rVV10.", "zero_point_term_to_add_eV": {"r²SCAN+rVV10": 0.02}}, {"quantity": "reaction energy", "definition": "The energy of the path's end less that of the reactants apart. It's negative where the step releases energy. The product is the minimum in which this path ends, and may not be the lowest.", "eV": {"r²SCAN+rVV10": -2.54, "HSE06-D3(BJ)": -2.69, "rev-vdW-DF2": -2.3, "RPBE": -1.59}, "agreement": "The slab's 3 methods with dispersion agree on the sign, and span 0.39 eV, or 15% of r²SCAN+rVV10's value. RPBE, without dispersion, has the same sign as r²SCAN+rVV10.", "zero_point_term_to_add_eV": {"r²SCAN+rVV10": 0.04}}], "rate_constants": {"about": "log₁₀ of rates in s⁻¹ over one saddle at one site, by harmonic transition-state theory. Each takes its method's energies, and r²SCAN+rVV10's quantum vibrations of the atoms that the zero-point terms cover, with those under 50 cm⁻¹ raised to that. The spread is that of the methods with dispersion. It isn't the whole error, since tunnelling, other paths, anharmonic motion and the other atoms' entropy are left out. None is given where a barrier is too low for the theory, or from a molecule that the method binds by under 3kT. They haven't been checked against measurements, and aren't rates of growth or etching.", "tables": [{"of": "From the gas over the saddle. It's for a free site and an ideal gas at 1 Torr, and holds while adsorbed molecules mostly desorb again. None is given where they would mostly fill the site.", "rates": [{"celsius": 400, "log10_per_second": {"r²SCAN+rVV10": 4.1, "HSE06-D3(BJ)": null, "rev-vdW-DF2": 3.3, "RPBE": -1.6}}, {"celsius": 600, "log10_per_second": {"r²SCAN+rVV10": 3.5, "HSE06-D3(BJ)": 4.3, "rev-vdW-DF2": 2.8, "RPBE": -1.0}, "spread_in_decades": 1.5}, {"celsius": 800, "log10_per_second": {"r²SCAN+rVV10": 3.1, "HSE06-D3(BJ)": 3.8, "rev-vdW-DF2": 2.6, "RPBE": -0.5}, "spread_in_decades": 1.2}, {"celsius": 1000, "log10_per_second": {"r²SCAN+rVV10": 2.9, "HSE06-D3(BJ)": 3.5, "rev-vdW-DF2": 2.5, "RPBE": -0.2}, "spread_in_decades": 1.0}]}, {"of": "From the adsorbed complex over the saddle. The molecule can desorb instead, so this doesn't rank gases by how readily they react.", "rates": [{"celsius": 400, "log10_per_second": {"r²SCAN+rVV10": 10.5, "HSE06-D3(BJ)": 10.1, "rev-vdW-DF2": 9.9, "RPBE": null}, "spread_in_decades": 0.6}, {"celsius": 600, "log10_per_second": {"r²SCAN+rVV10": 10.8, "HSE06-D3(BJ)": 10.4, "rev-vdW-DF2": 10.3, "RPBE": null}, "spread_in_decades": 0.5}, {"celsius": 800, "log10_per_second": {"r²SCAN+rVV10": 10.9, "HSE06-D3(BJ)": 10.7, "rev-vdW-DF2": 10.5, "RPBE": null}, "spread_in_decades": 0.4}, {"celsius": 1000, "log10_per_second": {"r²SCAN+rVV10": 11.0, "HSE06-D3(BJ)": 10.8, "rev-vdW-DF2": 10.7, "RPBE": null}, "spread_in_decades": 0.3}]}, {"of": "Backwards from the path's end over the saddle.", "rates": [{"celsius": 400, "log10_per_second": {"r²SCAN+rVV10": -2.5, "HSE06-D3(BJ)": -2.6, "rev-vdW-DF2": -1.6, "RPBE": -1.2}, "spread_in_decades": 1.0}, {"celsius": 600, "log10_per_second": {"r²SCAN+rVV10": 1.0, "HSE06-D3(BJ)": 1.0, "rev-vdW-DF2": 1.8, "RPBE": 2.1}, "spread_in_decades": 0.8}, {"celsius": 800, "log10_per_second": {"r²SCAN+rVV10": 3.2, "HSE06-D3(BJ)": 3.2, "rev-vdW-DF2": 3.8, "RPBE": 4.1}, "spread_in_decades": 0.6}, {"celsius": 1000, "log10_per_second": {"r²SCAN+rVV10": 4.8, "HSE06-D3(BJ)": 4.7, "rev-vdW-DF2": 5.3, "RPBE": 5.5}, "spread_in_decades": 0.6}]}]}, "notes": ["HSE06-D3(BJ)'s values are less sure, since the program warned of the surface before the step, the saddle, the path's end and the adsorbed complex (dispersion reference change)."], "states": {"about": "All of these are r²SCAN+rVV10's, unless a key names another method. An atom's number is its place in the cell, and a bonded neighbour is any atom within about 1.3 times the sum of the covalent radii, which at a saddle can be a mere contact. Energies count from the surface before the step, with any arriving gas far away. An imaginary wavenumber is from DFT's curvature along a direction that the optimiser's model gave, so its size is a lower limit. Stiff vibrations are the harmonic ones above 1300 cm⁻¹, of the atoms around the reacting bonds alone. Bader's charges are left out where their basins were doubtful, and on a slab with covalent bonds between like atoms, where their signs can mislead. Löwdin's are on another scale, and are too positive by the electrons that their orbitals miss, as their mean shows. A slab's gap and edges are those of the whole thin slab at its k-points, surface states and underside included, so they aren't the material's own. Those points omit Γ, so they can overstate even the slab's gap, and serve only to compare states. Where a molecule has no bound empty level, its LUMO is a state of its box. The dipole is the whole cell's, and is positive where its positive end is on top.", "in_order": [{"state": "the surface before the step", "is": "a minimum", "bonded_neighbours_Å": {"Si11": "Si12 2.34, Si23 2.39, Si27 2.39", "Si12": "Si24 2.33, Si28 2.33, Si11 2.34"}, "loewdin_charges_e": {"Si11": -0.12, "Si12": 0.24, "mean of all atoms": 0.04}, "gap_eV": {"r²SCAN+rVV10": 0.58, "HSE06-D3(BJ)": 0.96}, "band_edges_from_the_vacuum_eV": {"r²SCAN+rVV10": {"highest_filled": -5.34, "lowest_empty": -4.76}, "HSE06-D3(BJ)": {"highest_filled": -5.51, "lowest_empty": -4.55}}, "dipole_e_Å": -0.33}, {"state": "the arriving gas", "is": "a molecule of Si₂H₆", "lengths_Å": {"Si146–H147": 1.48}, "stiff_vibrations_per_cm": [2209, 2214, 2215, 2216, 2224, 2225], "bonded_neighbours_Å": {"Si146": "H149 1.48, H148 1.48, H147 1.48, Si145 2.34", "H147": "Si146 1.48"}, "loewdin_charges_e": {"Si146": 0.4, "H147": -0.07, "mean of all atoms": 0.05}, "homo_lumo_gap_eV": {"r²SCAN+rVV10": 7.19, "HSE06-D3(BJ)": 7.45}}, {"state": "the adsorbed complex", "is": "a minimum off the path, the lowest that was found with the gas whole, which may lie at another site", "energy_eV": -0.63, "lengths_Å": {"Si146–H147": 1.48, "H149–Si12": 1.79, "Si146–Si12": 3.12}, "stiff_vibrations_per_cm": [1831, 2212, 2218, 2227, 2229, 2250], "bonded_neighbours_Å": {"Si12": "H149 1.79, Si28 2.35, Si24 2.35, Si11 2.40", "Si146": "H148 1.48, H147 1.48, H149 1.56, Si145 2.34", "H147": "Si146 1.48", "H149": "Si146 1.56, Si12 1.79"}, "loewdin_charges_e": {"Si12": 0.24, "Si146": 0.5, "H147": -0.03, "H149": -0.08, "mean of all atoms": 0.04}, "gap_eV": {"r²SCAN+rVV10": 0.6, "HSE06-D3(BJ)": 0.98}, "dipole_e_Å": 0.04, "other_bonds_since_the_reactants": "Si12–H149 formed"}, {"state": "the path's start", "is": "a minimum", "energy_eV": -0.57, "lengths_Å": {"Si146–Si11": 3.42, "H147–Si12": 1.74, "Si146–H147": 1.57}}, {"state": "the saddle", "is": "a saddle", "energy_eV": -0.46, "lengths_Å": {"Si146–Si11": 2.93, "H147–Si12": 1.62, "Si146–H147": 1.69}, "angles_deg": {"H147–Si146–Si11": 78, "Si146–H147–Si12": 119}, "imaginary_wavenumber_per_cm": 136, "stiff_vibrations_per_cm": [1656, 1746, 2138, 2198, 2220, 2233], "bonded_neighbours_Å": {"Si11": "Si27 2.36, Si23 2.39, Si12 2.40, Si146 2.93", "Si12": "H147 1.62, Si28 2.35, Si24 2.37, Si11 2.40, Si146 2.85", "Si146": "H149 1.48, H148 1.50, H147 1.69, Si145 2.33, Si12 2.85, Si11 2.93", "H147": "Si12 1.62, Si146 1.69"}, "loewdin_charges_e": {"Si11": -0.2, "Si12": 0.23, "Si146": 0.47, "H147": -0.05, "mean of all atoms": 0.04}, "gap_eV": {"r²SCAN+rVV10": 0.63, "HSE06-D3(BJ)": 1.01}, "dipole_e_Å": 0.03, "other_bonds_since_the_reactants": "Si15–H152 formed"}, {"state": "the path's end", "is": "a minimum", "energy_eV": -2.54, "lengths_Å": {"Si146–Si11": 2.35, "H147–Si12": 1.49, "Si146–H147": 3.92}, "stiff_vibrations_per_cm": [1792, 2153, 2177, 2190, 2209, 2220], "bonded_neighbours_Å": {"Si11": "Si146 2.35, Si27 2.36, Si23 2.36, Si12 2.41", "Si12": "H147 1.49, Si28 2.36, Si24 2.36, Si11 2.41", "Si146": "H148 1.49, H149 1.49, Si11 2.35, Si145 2.35", "H147": "Si12 1.49"}, "loewdin_charges_e": {"Si11": 0.02, "Si12": 0.16, "Si146": 0.27, "H147": -0.04, "mean of all atoms": 0.04}, "gap_eV": {"r²SCAN+rVV10": 0.63, "HSE06-D3(BJ)": 1.01}, "dipole_e_Å": 0.02, "other_bonds_since_the_reactants": "Si15–H152 formed"}]}, "structures": {"about": "Positions in Å of the reacting groups and the atoms that hold them, with the vacuum along +z. The slab is periodic in its plane, so two bonded atoms may be printed a cell apart. The minima and saddles are r²SCAN+rVV10's.", "the path's start": "Si11 8.29 7.67 15.25; Si12 10.62 7.71 14.69; Si15 8.69 11.51 14.55; Si23 7.79 5.86 13.79; Si24 11.41 5.67 13.80; Si27 7.79 9.50 13.80; Si28 11.41 9.72 13.76; Si145 9.12 9.28 18.23; Si146 10.74 7.69 17.65; H147 11.39 7.96 16.24; H148 11.99 7.75 18.45; H149 10.26 6.29 17.58; H150 8.02 8.54 18.90; H151 9.75 10.21 19.20; H152 8.60 10.07 17.09", "the saddle": "Si11 8.32 7.78 15.14; Si12 10.68 7.74 14.71; Si15 8.65 11.49 14.66; Si23 7.78 5.87 13.82; Si24 11.41 5.67 13.82; Si27 7.82 9.55 13.66; Si28 11.41 9.73 13.71; Si145 8.48 10.13 17.62; Si146 10.05 8.42 17.41; H147 11.17 7.93 16.24; H148 11.28 8.81 18.16; H149 9.55 7.14 17.97; H150 7.26 9.54 18.22; H151 8.97 11.29 18.39; H152 7.99 10.79 16.30", "the path's end": "Si11 8.47 7.73 14.97; Si12 10.88 7.71 14.96; Si15 8.68 11.52 14.70; Si23 7.79 5.80 13.78; Si24 11.41 5.72 13.81; Si27 7.83 9.59 13.67; Si28 11.42 9.69 13.78; Si145 6.99 10.48 17.10; Si146 7.52 8.19 17.06; H147 11.35 7.73 16.38; H148 8.39 7.87 18.23; H149 6.21 7.52 17.24; H150 5.76 10.78 16.31; H151 6.93 11.13 18.43; H152 8.09 11.33 16.40"}, "run_times": ["relaxations with the learned potential PET-MAD and D3(BJ) (144 atoms): 34 s on 8 vCPUs (AMD EPYC).", "r²SCAN+rVV10 relaxation in our DFT code, with the learned potential PET-MAD choosing the steps, 5 runs (144 to 152 atoms): 44 to 139 s each on 16 vCPUs (AMD EPYC).", "r²SCAN+rVV10 single point in our DFT code, with a search for lower electronic states, 8 runs (144 to 152 atoms): 110 to 247 s each on 16 vCPUs (AMD EPYC).", "search for the step's paths with the learned potential PET-MAD and D3(BJ), 2 runs (152 to 166 atoms): 2,086 to 4,365 s each on 16 vCPUs (AMD EPYC).", "r²SCAN+rVV10 relaxation of a molecule in our DFT code, with the learned potential PET-MAD choosing the steps (8 atoms): 16 s on 8 vCPUs (AMD EPYC).", "r²SCAN+rVV10 single point of a molecule in our DFT code, with a search for lower electronic states (8 atoms): 25 s on 8 vCPUs (AMD EPYC).", "r²SCAN+rVV10 search for saddles and their ends in our DFT code, with the learned potential PET-MAD choosing the steps (152 atoms): 904 s on 16 vCPUs (AMD EPYC).", "rev-vdW-DF2 single point of a molecule in our DFT code, with a search for lower electronic states (8 atoms): 11 s on 8 vCPUs (AMD EPYC).", "RPBE single point of a molecule in our DFT code, with a search for lower electronic states (8 atoms): 6 s on 8 vCPUs (AMD EPYC).", "HSE06-D3(BJ) single point of a molecule in our DFT code, with a search for lower electronic states (8 atoms): 13 s on 8 vCPUs (AMD EPYC).", "rev-vdW-DF2 single point in our DFT code, with a search for lower electronic states (144 atoms): 59 s on 16 vCPUs (AMD EPYC).", "RPBE single point in our DFT code, with a search for lower electronic states (144 atoms): 51 s on 16 vCPUs (AMD EPYC).", "HSE06-D3(BJ) single point in our DFT code, with a search for lower electronic states (144 atoms): 22 s on one H200.", "rev-vdW-DF2 single points on 3 structures in our DFT code, with a search for lower electronic states (152 atoms): 197 s on 16 vCPUs (AMD EPYC).", "RPBE single points on 3 structures in our DFT code, with a search for lower electronic states (152 atoms): 203 s on 16 vCPUs (AMD EPYC).", "HSE06-D3(BJ) single points on 3 structures in our DFT code, with a search for lower electronic states (152 atoms): 64 s on one H200.", "r²SCAN+rVV10 force constants by finite differences in our DFT code, 4 runs (144 to 152 atoms): 368 to 1,101 s each on 16 vCPUs (AMD EPYC).", "r²SCAN+rVV10 force constants by finite differences in our DFT code (8 atoms): 80 s on 8 vCPUs (AMD EPYC)."]}